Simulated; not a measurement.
{"formula": "YAuSi", "space_group": "P-6m2", "property": "Mössbauer parameters", "of": {"nucleus": "197Au"}, "method": {"name": "r²SCAN", "program": "dft", "known_error": "Those of linear gold(I) were 11 to 38% too small, and those of square-planar gold(III) up to 1.9 mm/s off, most of all where the measured one is near zero."}, "notes": ["Spin–orbit coupling is left out, which can move the gradients at and beside Au. In our tests it moved some heavy elements' by next to nothing, and Bi's in Bi₂Se₃ by over half.", "The line was fitted to shifts from −1.47 to +2.45 mm/s, so one outside that range may be further off."], "caution": "The crystal's structure or ground state is in some doubt; see the notes after the results.", "structure": {"cell": {"a": 4.219, "c": 4.044}, "sites": [["Y", "1a", 0, 0, 0], ["Au", "1d", "1/3", "2/3", 0.5], ["Si", "1f", "2/3", "1/3", 0.5]], "relaxed_in": "r²SCAN", "starting_structure": "a calculated one from the Alexandria database"}, "values": {"sites": {"Au": {"isomer_shift_mm_per_s": null, "quadrupole_splitting_mm_per_s": 2.82, "Vzz_1e21_V_per_m2": 26.6, "asymmetry": 0, "Vzz_axis": "along c"}}}, "ground_state": {"method": "r²SCAN", "program": "dft", "energy_above_hull_meV_per_atom": 8, "magnetic_order": "none"}, "notes_on_the_results": {"notes": ["The parameters are for atoms at rest. Velocities are for the γ ray of 77.3 keV. The splitting has the sign of eQVzz, for the ground level's tabulated quadrupole moment Q of +547 mb (Stone, IAEA, INDC(NDS)-0833, 2021).", "At Au the isomer shift comes out as +4.75 mm/s.", "By Löwdin's projections in the DFT code, Au's d orbitals hold 9.51 electrons, and dxy + dx²−y² − (dxz + dyz)/2 − dz² is −0.08, with z along the axis of Vzz. These counts move charge from anions to cations, so they compare only between sites with like neighbours, and to about 0.03 electron. A positive imbalance makes Vzz more positive, but uneven p orbitals, which aren't counted, often outweigh it.", "The isomer shift is against a source in Pt, from the density at the nucleus by a straight line that is fitted to the measured shifts of 12 sites. It misses those by nearly a fifth of their range, so the shift isn't given as a value.", "The remaining notes are on the crystal's structure and ground state.", "The crystal lies 8 meV per atom above another structure of this formula, a measured one (COD 1510299) in space group P6_3mc."]}, "run_times": {"this_property": ["r²SCAN single point with electric field gradients (3 atoms, 20,412 k-points): 80 s on 4 vCPUs (Intel Xeon).", "r²SCAN single point with electric field gradients on a coarser k-mesh as a check (3 atoms, 7,220 k-points): 33 s on 4 vCPUs (Intel Xeon).", "r²SCAN single point (3 atoms, 4,352 k-points): 22 s on 4 vCPUs (Intel Xeon).", "Together these used 9.0 vCPU-minutes."]}}